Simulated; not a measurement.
{"formula": "C4H4BrN2NaO3", "space_group": "C2/c", "property": "point defect", "of": {"defect": "N vacancy", "site": ["N", "8f", 0.2505, 0.493, 0.9917]}, "method": {"name": "HSE06 supercell at one k-point, with the atoms held where r²SCAN+rVV10 left them after a search in PBEsol, and corrected for its size", "program": "VASP 6.6.1, with our DFT code for the band gap and the permittivities, and pydefect 0.10.1 for the correction", "known_error": "Seven anion vacancies' levels were 0.5 eV from measured ones on average."}, "notes": ["Charges from +3 to −1 were calculated, in a supercell of 180 atoms whose images lie 12.8 Å apart. There, at one mean-value k-point, away from Γ, VASP relaxed eleven defect structures with PBEsol, and then, with r²SCAN+rVV10, the best at each charge that the defect held. A relaxation stops, often at its first step in the second functional, once it is predicted to gain under 4 meV more in the first or 8 meV in the second, and that gain is counted. One that runs out of steps may have up to 50 meV left. The size correction (after Kumagai and Oba) uses a static permittivity of 3.8 to 5.0 by axis. Of two sites it is on the one that is lowest at a charge of +3, by 0.12 eV in PBEsol. Its other charges were started only there, and on another site its levels may differ.", "Only the nearest neighbours are listed, so longer bonds may be left out.", "The remaining notes are on the crystal's structure and ground state.", "The gap in r²SCAN+rVV10 is typically 20 to 30% too narrow, by our tests."], "caution": "Some of these results are doubtful; see the notes after them.", "values": {"host_band_gap_eV": 4.47, "stable_charges": [1, 0, -1], "transition_levels": [{"charges": "+1/0", "above_valence_band_eV": 1.55, "below_conduction_band_eV": 2.92}, {"charges": "0/-1", "above_valence_band_eV": 3.46, "below_conduction_band_eV": 1.01}]}, "structure": {"cell": {"a": 14.031, "b": 7.128, "c": 13.854, "beta": 103.03}, "sites": [["Na", "4e", 0, 0.1212, 0.25], ["Na", "4e", 0, 0.6339, 0.25], ["C", "8f", 0.1132, 0.1022, 0.6157], ["C", "8f", 0.1657, 0.083, 0.4599], ["C", "8f", 0.2135, 0.0473, 0.6699], ["C", "8f", 0.2246, 0.4556, 0.8915], ["O", "8f", 0.0454, 0.1258, 0.6565], ["O", "8f", 0.1535, 0.3596, 0.8571], ["O", "8f", 0.1489, 0.1151, 0.3709], ["N", "8f", 0.101, 0.1347, 0.5164], ["N", "8f", 0.2505, 0.493, 0.9917], ["H", "8f", 0.0377, 0.2005, 0.4791], ["H", "8f", 0.2044, 0.4464, 0.0349], ["H", "8f", 0.2107, 0.0359, 0.2349], ["H", "8f", 0.2483, 0.3221, 0.3021], ["Br", "8f", 0.0847, 0.3701, 0.125]], "relaxed_in": "r²SCAN+rVV10", "starting_structure": "a measured one from the Crystallography Open Database"}, "ground_state": {"method": "r²SCAN+rVV10", "program": "our DFT code", "energy_above_hull_meV_per_atom": 88, "magnetic_order": "none"}, "notes_on_the_results": {"notes": ["VASP then ran HSE06 on three of the defect's structures and on the perfect cell, with the atoms held. Those are the states that were stable in r²SCAN or might become so, and the hybrid hasn't tested any other charge. The valence-band top is the perfect cell's highest level, moved by r²SCAN's step from its k-point to the true top, and the gap of 4.5 eV is HSE06's by our DFT code.", "As the Fermi level rises through the gap, the defect's charge goes from +1 to 0, then −1. (+1/0) lies 1.55 eV above the valence-band top and 2.92 eV below the conduction-band bottom. (0/−1) lies 3.46 eV above the valence-band top and 1.01 eV below the conduction-band bottom.", "Counting from the valence-band top, the study from r²SCAN+rVV10's energies, in the same gap, has (+1/0) at 1.49 eV; (0/−1) at 3.36 eV.", "At a charge of +1, one O atom nearby moves 1.3 Å towards the site, and then has 1 H at 1.08 Å and 1 C at 1.27 Å, and 4 atoms have between them formed 1 H–O bond of 1.08 Å and 1 C–C bond of 1.54 Å. At a charge of 0, with one unpaired electron and 63% of the atoms' spin on one O and one C, one O atom nearby moves 1.2 Å towards the site, and then has 1 H at 1.00 Å, and 4 atoms have between them formed 1 H–O bond of 1.00 Å and 1 C–C bond of 1.43 Å. At a charge of −1, one H atom nearby moves 2.2 Å, into the empty site, and then has 1 C at 1.13 Å, and 3 atoms have between them formed 1 C–H bond of 1.13 Å and 1 C–C bond of 1.56 Å.", "HSE06 often makes so wide a gap too narrow, by a few tenths of an eV or, in the widest, by over 2 eV, so levels may lie further from one edge or both than is given, and one just inside the true gap may be missed.", "The remaining notes are on the crystal's structure and ground state.", "Its volume ends 5% smaller than in the measured structure from which it began."]}, "run_times": {"this_property": ["Our DFT code, r²SCAN single point, 2 runs (60 atoms): 8 s (16 k-points) and 14 s (72 k-points) on 16 vCPUs (AMD EPYC).", "Our DFT code, r²SCAN single point with band energies, 3 runs (60 atoms): from 11 s (16 k-points, bands at 6 k-points) to 41 s (36 k-points, bands at 4 k-points) on 16 vCPUs, summing to 77 s.", "Our DFT code, HSE06 single point (60 atoms, 15 k-points): 2.3 min on 32 vCPUs (Intel Xeon).", "Our DFT code, r²SCAN DFPT Γ-point phonons, permittivity and Born charges with their ground state (60 atoms, 16 k-points, further k-points of its own for the field's response): 2.5 min on 16 vCPUs (AMD EPYC).", "pydefect, finite-size charge corrections, 14 runs: 2 to 4 s each on 4 vCPUs, summing to 40 s.", "Its runs, timed or not, include those on the perfect crystal, and the semilocal search for the defect's structures."]}}